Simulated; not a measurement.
{"formula": "Mn3N2", "space_group": "I4/mmm", "property": "magnetic ground state among collinear orders", "method": {"name": "r²SCAN", "program": "dft", "known_error": "On metals of V to Ni other than oxides and halides in our tests, it told rightly whether a magnet has a net moment or is an antiferromagnet in 82 of 96, made strong magnets' net moments 14% too large on average, and gave moments to 13 of 22 that have no magnetic order."}, "notes": ["The moments are spins alone, and a site's is that within a sphere whose radius is about 0.4 of its atom's shortest bond.", "A label such as Mn1 counts that element's sites, in the structure's order.", "r²SCAN can give a metal moments that are too large, or that the real one lacks, and can choose the wrong order.", "r²SCAN's large moments on Mn made several metals' volumes over 5% too large in our tests."], "caution": "Some of these results are doubtful; see the notes after them.", "structure": {"cell": {"a": 2.961, "c": 12.063}, "sites": [["Mn", "2a", 0, 0, 0], ["Mn", "4e", 0, 0, 0.3336], ["N", "4e", 0, 0, 0.1603]], "relaxed_in": "r²SCAN", "starting_structure": "a calculated one from the Materials Project"}, "values": {"magnetic_order": "antiferromagnetic", "kind_of_order_is_decided_in_this_method": true, "net_moment_μB_per_formula_unit": 0.0, "site_moments_μB": {"Mn1": [3.11, -3.11], "Mn2": [3.39, -3.39]}, "list_of_orders": [{"order": "the ground state's order (spins opposed in all of the Mn1–Mn2 pairs at 2.85 Å, none of the Mn2–Mn2 pairs at 2.92 Å, all at 2.95 Å, none of the Mn1–Mn2 pairs at 4.07 Å and none of the Mn2–Mn2 pairs at 4.14 Å)", "energy_meV_per_magnetic_atom": -253}, {"order": "spins opposed in half of the Mn1–Mn2 pairs at 2.85 Å, all of the Mn2–Mn2 pairs at 2.92 Å, half at 2.95 Å, all of the Mn1–Mn2 pairs at 4.07 Å and none of the Mn2–Mn2 pairs at 4.14 Å", "energy_meV_per_magnetic_atom": -162}, {"order": "spins opposed in half of the Mn1–Mn2 pairs at 2.85 Å, all of the Mn2–Mn2 pairs at 2.92 Å, half at 2.95 Å, none of the Mn1–Mn2 pairs at 4.07 Å and none of the Mn2–Mn2 pairs at 4.14 Å", "energy_meV_per_magnetic_atom": -149}, {"order": "parallel spins", "energy_meV_per_magnetic_atom": 0}, {"order": "spins opposed in half of the Mn1–Mn2 pairs at 2.85 Å, half of the Mn2–Mn2 pairs at 2.92 Å, half at 2.95 Å, all of the Mn1–Mn2 pairs at 4.07 Å and all of the Mn2–Mn2 pairs at 4.14 Å", "energy_meV_per_magnetic_atom": 23}]}, "measured": ["The measured magnetic order is antiferromagnetic (quoted by Zhang et al., Materials, 2022).", "A real order can be non-collinear, or repeat over a longer distance than any of the few arrangements that are calculated."], "ground_state": {"method": "r²SCAN", "program": "dft", "energy_above_hull_meV_per_atom": 0}, "notes_on_the_results": {"notes": ["By their coarse meshes of k-points, the list's energies can be several meV off.", "Spins are opposed in all of the Mn1–Mn2 pairs at 2.90 Å and in all of the Mn2–Mn2 pairs at 2.91 Å. The spins form alternating (001) layers, 2.0 Å apart. The pairs that N bridges at over 140° are Mn–N–Mn at 4.02 Å (180°) and 4.19 Å (176°), all parallel.", "This is the lowest state found from 11 collinear starts. The list's distances and energies, per Mn, are from rougher runs with fewer k-points, on the structure relaxed from parallel spins. With the two compared states relaxed and with the full k-points, this state lies 263 meV per Mn below parallel spins. The list leaves out further states, from −139 up."]}}